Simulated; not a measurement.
{"material": "amorphous Si₇₆Al₂₄ oxynitride with 16% N", "family": "silicate glasses and oxynitrides", "design": {"base": "Si", "second": "Al", "second_percent": 24, "third": null, "third_percent": 0, "fourth": null, "fourth_percent": 0, "nitrogen": 16}, "nominal_atomic_percent": {"Al": 8.76, "N": 10.16, "O": 53.35, "Si": 27.73}, "method": "One cell of this glass, which learned potentials quenched from the melt and DFT then relaxed. One cell's values scatter about the glass's. Springs kept the hot anions from pairing. So fast a quench leaves more disorder than a real glass has, and the composition may really crystallise or unmix. VASP then calculated the cells in r²SCAN+rVV10 at one k-point, without spin. A learned potential proposes how the ions follow a strain or a field, and directions in which it slides are pinned. That can leave one cell's modulus a fifth too high. The moduli are Voigt's averages, an upper bound. Neighbours are counted within 1.32 times the cation's usual distance to its three nearest anions, and their means are over the cations. The mean bond length averages each kind of bond's median. The formation energy is from the elements' crystals and molecules, with no correction. The electrons' responses are plain r²SCAN's. The spectrum is of independent electrons on a finer mesh, with the empty bands raised by HSE06's shift. Tauc's line is fitted where α is 30,000 to 200,000 per cm, and no gap is given where it ends well below the cells' lowest transitions. The index is at 633 nm, from ε∞ in a finite field, with that spectrum's dispersion.", "check_against_measurements": {"summary": "Against measurements on dense films and bulk glasses of oxides and oxynitrides, this method's mean error, and its root-mean-square error in a change, were: density 1% low and 5% (45 cases); Young's modulus 18% low and 21% (29 cases); index 1% high and 3% (34 cases); dielectric constant κ 3% low and 37% (76 cases); Tauc gap 13% low and 23% (31 cases, and 1 with no value). Over amorphous materials of all sorts, they were 1% high and 2% for 50 bond lengths, and 1% high and 13% for 53 coordination numbers. No formation energy or thermal conductivity was compared.", "properties": {"density": {"bar": "met", "least_change_taken_as_resolved": "12%"}, "Young's modulus": {"bar": "missed, with an error in a change of 21% (23% among films), against a bar of 11% and 64% for predicting no change", "least_change_taken_as_resolved": "26%"}, "refractive index": {"bar": "missed, with an error in a change of 4.1% among films, against a bar of 3.5% and 19% for predicting no change", "least_change_taken_as_resolved": "7%"}, "dielectric constant κ": {"bar": "missed, with an error in a change of 37% (45% among films), against a bar of 15% and 90% for predicting no change", "least_change_taken_as_resolved": "45%"}, "Tauc gap": {"bar": "missed, with an error in a change of 23%, against a bar of 9% and 39% for predicting no change", "least_change_taken_as_resolved": "26%"}, "mean bond length": {"bar": "missed, with an error in a change of 2.7% among films, against a bar of 2% and 22% for predicting no change", "least_change_taken_as_resolved": "4%"}, "mean coordination number": {"bar": "missed, with an error in a change of 13% (15% among films), against a bar of 10% and 69% for predicting no change", "least_change_taken_as_resolved": "17%"}}}, "atoms_in_the_cell": {"Al": 8, "N": 10, "O": 53, "Si": 28}, "density_g_per_cm3": 2.383, "youngs_modulus_gpa": 73.391, "mean_coordination": 3.972, "mean_bond_length_angstrom": 1.673, "formation_energy_ev_per_atom": -2.603, "static_dielectric_constant": 4.757, "refractive_index": 1.562, "tauc_gap_ev": 5.801, "bulk_modulus_gpa": 39.705, "shear_modulus_gpa": 30.787, "electronic_dielectric_constant": 2.405, "hse06_gap_between_levels_at_gamma_ev": 4.923, "failures": [], "structure_from_the_learned_potential": {"cubic_cell_side_angstrom": 11.205, "positions_angstrom": {"Al": [[10.69, 5.427, 1.501], [1.168, 5.714, 4.217], [4.177, 4.604, 3.892], [7.094, 6.315, 8.436], [6.003, 3.501, 1.545], [7.155, 8.744, 3.959], [9.071, 6.193, 4.348], [11.0, 2.546, 8.053]], "N": [[6.922, 5.146, 9.8], [3.103, 8.806, 3.664], [8.398, 4.496, 4.785], [10.622, 5.278, 3.437], [6.526, 6.601, 0.954], [1.361, 7.295, 5.169], [6.869, 5.844, 6.663], [0.632, 2.356, 9.813], [4.173, 7.546, 6.062], [9.21, 5.865, 0.35]], "O": [[3.13, 10.93, 6.357], [1.937, 5.159, 9.943], [7.696, 6.889, 3.397], [6.881, 2.966, 6.584], [11.079, 0.971, 7.254], [8.166, 7.565, 9.02], [0.576, 4.299, 0.739], [4.367, 4.856, 8.947], [1.741, 11.146, 4.207], [10.811, 3.065, 5.212], [1.949, 0.235, 10.95], [5.82, 2.712, 9.0], [0.109, 9.257, 3.828], [5.87, 9.698, 3.223], [5.585, 4.88, 2.698], [7.608, 10.199, 9.525], [9.757, 2.052, 0.539], [0.18, 9.485, 6.41], [9.253, 10.321, 7.501], [4.026, 9.623, 8.234], [10.02, 0.111, 2.413], [9.869, 7.454, 5.267], [9.96, 11.178, 5.065], [8.679, 9.398, 3.537], [3.072, 6.074, 3.823], [0.847, 3.676, 7.345], [11.002, 7.3, 1.339], [9.748, 2.686, 2.951], [8.792, 8.681, 0.074], [4.475, 8.538, 1.248], [6.783, 8.37, 5.59], [2.76, 2.791, 10.794], [7.586, 4.075, 1.137], [9.75, 0.442, 9.75], [0.817, 1.553, 1.786], [5.129, 3.788, 0.091], [5.383, 4.426, 5.118], [5.666, 7.596, 7.965], [5.72, 2.018, 2.364], [4.161, 1.044, 4.336], [1.537, 10.146, 1.84], [1.864, 4.39, 5.02], [6.099, 8.465, 10.431], [7.752, 1.142, 8.102], [4.071, 6.65, 10.812], [3.016, 7.15, 8.533], [3.003, 0.929, 8.719], [5.28, 7.304, 3.366], [5.287, 0.768, 7.415], [2.062, 1.983, 5.723], [3.376, 0.845, 1.881], [9.576, 2.948, 9.044], [3.505, 3.245, 3.064]], "Si": [[3.911, 11.186, 7.739], [3.322, 5.921, 9.566], [5.922, 7.233, 6.299], [7.578, 5.359, 0.16], [6.885, 4.373, 5.744], [6.336, 6.315, 2.601], [5.557, 4.088, 9.796], [3.025, 7.461, 4.784], [8.597, 11.152, 8.713], [1.929, 0.441, 1.343], [9.663, 7.431, 0.501], [2.168, 1.491, 9.974], [4.64, 8.757, 2.834], [0.032, 8.273, 5.346], [9.82, 3.775, 4.143], [1.718, 9.77, 3.381], [4.227, 1.812, 2.893], [10.472, 10.855, 6.587], [10.405, 1.623, 1.951], [7.649, 8.691, 10.026], [1.113, 3.264, 5.829], [6.407, 1.931, 7.733], [2.816, 0.717, 5.144], [5.267, 7.533, 0.237], [4.072, 8.076, 7.737], [1.446, 3.789, 10.689], [9.903, 10.359, 3.685], [10.12, 1.961, 10.197]]}}, "structure_relaxed_by_dft": {"cubic_cell_side_angstrom": 11.152, "positions_angstrom": {"Al": [[10.641, 5.43, 1.508], [1.188, 5.688, 4.186], [4.093, 4.562, 3.892], [7.086, 6.307, 8.403], [5.967, 3.489, 1.558], [7.09, 8.716, 3.929], [9.026, 6.159, 4.36], [10.951, 2.568, 7.989]], "N": [[6.895, 5.132, 9.765], [3.079, 8.799, 3.665], [8.374, 4.449, 4.775], [10.585, 5.255, 3.435], [6.478, 6.588, 0.975], [1.365, 7.246, 5.167], [6.877, 5.833, 6.628], [0.621, 2.347, 9.758], [4.169, 7.509, 6.038], [9.162, 5.889, 0.387]], "O": [[3.111, 10.817, 6.315], [1.912, 5.124, 9.894], [7.642, 6.826, 3.418], [6.789, 2.944, 6.51], [11.014, 0.99, 7.201], [8.143, 7.558, 9.003], [0.565, 4.282, 0.755], [4.341, 4.798, 8.892], [1.693, 11.122, 4.176], [10.83, 3.06, 5.181], [1.936, 0.204, 10.863], [5.839, 2.674, 8.969], [0.094, 9.194, 3.817], [5.828, 9.706, 3.193], [5.503, 4.859, 2.69], [7.522, 10.182, 9.461], [9.702, 2.057, 0.528], [0.225, 9.459, 6.383], [9.233, 10.226, 7.477], [4.009, 9.568, 8.228], [9.991, 0.086, 2.38], [9.816, 7.417, 5.285], [9.876, 11.095, 5.035], [8.628, 9.306, 3.461], [3.05, 6.074, 3.756], [0.888, 3.692, 7.312], [10.96, 7.31, 1.37], [9.72, 2.646, 2.954], [8.721, 8.698, 0.107], [4.407, 8.505, 1.242], [6.759, 8.369, 5.573], [2.74, 2.764, 10.758], [7.548, 4.081, 1.172], [9.69, 0.438, 9.697], [0.828, 1.541, 1.748], [5.108, 3.75, 0.094], [5.332, 4.476, 5.101], [5.65, 7.545, 7.942], [5.718, 1.986, 2.352], [4.159, 0.974, 4.302], [1.503, 10.075, 1.817], [1.949, 4.364, 4.965], [6.042, 8.442, 10.39], [7.75, 1.135, 7.977], [4.043, 6.594, 10.76], [2.991, 7.1, 8.485], [2.981, 0.938, 8.645], [5.258, 7.317, 3.374], [5.26, 0.745, 7.361], [2.132, 1.974, 5.742], [3.381, 0.785, 1.847], [9.524, 2.959, 8.978], [3.483, 3.179, 3.045]], "Si": [[3.887, 11.112, 7.696], [3.299, 5.87, 9.511], [5.917, 7.209, 6.267], [7.54, 5.36, 0.182], [6.847, 4.369, 5.71], [6.281, 6.282, 2.614], [5.55, 4.057, 9.748], [3.019, 7.438, 4.76], [8.549, 11.092, 8.648], [1.922, 0.409, 1.31], [9.604, 7.459, 0.555], [2.151, 1.477, 9.91], [4.596, 8.76, 2.818], [0.039, 8.225, 5.347], [9.8, 3.75, 4.129], [1.682, 9.727, 3.365], [4.224, 1.754, 2.864], [10.426, 10.803, 6.551], [10.362, 1.602, 1.928], [7.591, 8.684, 9.993], [1.182, 3.256, 5.804], [6.379, 1.906, 7.672], [2.809, 0.682, 5.117], [5.217, 7.5, 0.245], [4.059, 8.027, 7.71], [1.424, 3.765, 10.65], [9.837, 10.282, 3.648], [10.055, 1.958, 10.13]]}}, "run_times": ["melt and quench on the learned potential PET-MAD-S 1.6 (with VASP's single points, to correct its pressure), 6 runs (99 to 101 atoms): 5,389 to 7,371 s each on 4 vCPUs (AMD EPYC).", "r²SCAN+rVV10 relaxation in VASP, 6 runs (99 to 101 atoms): 190 to 765 s each on 16 vCPUs (AMD EPYC, Intel Xeon).", "r²SCAN response to a field in VASP, 4 runs (99 to 101 atoms): 608 to 1,427 s each on 16 vCPUs (AMD EPYC, Intel Xeon).", "r²SCAN+rVV10 force constants in VASP, 4 runs (99 to 101 atoms): 419 to 649 s each on 16 vCPUs (AMD EPYC, Intel Xeon).", "r²SCAN+rVV10 elastic constants in VASP, 6 runs (99 to 101 atoms): 600 to 1,413 s each on 16 vCPUs (AMD EPYC, Intel Xeon).", "HSE06 levels in VASP, 4 runs (99 to 101 atoms): 103 to 144 s each on 16 vCPUs (AMD EPYC).", "r²SCAN optical spectrum in VASP, 4 runs (99 to 101 atoms): 319 to 621 s each on 16 vCPUs (AMD EPYC).", "r²SCAN response to a field in VASP (again, by damped steps, as the Born charges had missed their sum rule) (99 atoms): 1,899 s on 16 vCPUs (AMD EPYC)."]}